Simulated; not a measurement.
{"formula": "TlFeScCl6", "space_group": "C2", "property": "Bader charges", "method": {"name": "r²SCAN+U+rVV10 (U = 2.5 eV on Fe), with Bader's analysis of the density", "program": "our DFT code", "known_error": "In our tests on over 100 crystals, our DFT code's and VASP's mean charges of an element differed by 0.01 e in the median, and by about 0.3 e at most, in perchlorates, where our DFT code's match a calculation with all the electrons."}, "notes": ["A Bader charge is not an oxidation state: in a salt it's usually smaller, and in an alloy it also counts how the atoms share the space.", "Our own script averages the atoms' charges, and gives any maximum of the density on a bond between two like atoms of a non-metal or metalloid to those atoms.", "The values leave out spin–orbit coupling.", "The remaining notes are on the crystal's structure and ground state.", "The crystal's structure is within 0.1 Å of space group P312.", "In our tests on five chlorides and bromides, the gap in r²SCAN with a U was up to 1.5 eV too narrow.", "r²SCAN+U+rVV10 can choose the wrong magnetic order, or give one to a crystal that really has none.", "With a U, an order of the d orbitals can distort a crystal far more than it really does."], "caution": "The crystal's structure or ground state is in some doubt; see the notes after the results.", "values": {"mean_charges_e": {"Tl": 0.8, "Fe": 1.38, "Sc": 2.02, "Cl": -0.7}, "mean_basin_volumes_Å3": {"Tl": 32.7, "Fe": 10.9, "Sc": 9.6, "Cl": 31.4}}, "structure": {"cell": {"a": 6.465, "b": 11.199, "c": 6.898, "beta": 90.22}, "sites": [["Tl", "2a", 0, 0, 0], ["Fe", "2b", 0, 0.6663, 0.5], ["Sc", "2b", 0, 0.3316, 0.5], ["Cl", "4c", 0.1264, 0.5002, 0.706], ["Cl", "4c", 0.1842, 0.8139, 0.7048], ["Cl", "4c", 0.1859, 0.1874, 0.7102]], "relaxed_in": "r²SCAN+U+rVV10 (U = 2.5 eV on Fe)", "starting_structure": "a calculated one from the Alexandria database"}, "ground_state": {"method": "r²SCAN+U+rVV10", "program": "our DFT code", "energy_above_hull_meV_per_atom": 25, "magnetic_order": "antiferromagnetic", "kind_of_order_is_decided_in_this_method": false}, "notes_on_the_results": {"notes": ["The basins leave out 3% of the cell, where the density is under 0.001 electrons per bohr³.", "The remaining notes are on the crystal's structure and ground state.", "The crystal's relaxation began in space group P312 with 9 atoms in the primitive cell, and didn't keep that symmetry.", "The magnetic order is undecided, since the lowest states are too close to rank with confidence.", "The gap depends on the order: in r²SCAN+U+rVV10 and on the same k-points, another state, with a net moment of 4.0 μB per formula unit, has a gap that is 0.06 eV narrower."]}, "run_times": {"this_property": ["Our DFT code, r²SCAN+U+rVV10 single point with Bader charges (18 atoms, 72 k-points, spin-polarised): 31 s on 16 vCPUs (AMD EPYC)."]}}